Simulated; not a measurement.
{"formula": "TlScSe4", "space_group": "P4/nbm", "property": "effective masses", "method": {"name": "r²SCAN+rVV10 without spin–orbit coupling or phonons, as the bare bands' conductivity masses, averaged over each edge's carriers at 300 K", "program": "The DFT code and BoltzTraP2 26.3.1"}, "notes": ["A carrier's mass is the harmonic mean over directions.", "The distance to the next band is the least at one k-point, among the states within 0.1 eV of the edge.", "Spin–orbit coupling on its heavy atoms can change the masses markedly.", "Values are capped at 50 mₑ. A heavier mass is only rough, and the interpolation's noise can make it far too light.", "Coordinates of k are in the reciprocal axes of the conventional cell."], "caution": "Some of these results are doubtful; see the notes after them.", "values": {"electron_mass_mₑ": 0.44, "electron_masses_by_direction_mₑ": {"in the ab plane": 0.33, "along c": 1.2}, "electron_density_of_states_mass_mₑ": 1.3, "effective_density_of_conduction_states_at_300_K_per_cm3": 3.9e+19, "conduction_bottom_at": "near k = (0.28, 0.28, 0.46)", "distance_to_the_next_conduction_band_eV": 0.42, "hole_mass_mₑ": 0.43, "hole_masses_by_direction_mₑ": {"in the ab plane": 0.28, "along c": "over 50"}, "hole_density_of_states_mass_mₑ": 1.2, "effective_density_of_valence_states_at_300_K_per_cm3": 3.4e+19, "valence_top_at": "Z", "distance_to_the_next_valence_band_eV": 0.87}, "structure": {"origin_choice": 2, "cell": {"a": 6.052, "c": 8.103}, "sites": [["Tl", "2a", 0.25, 0.25, 0], ["Sc", "2b", 0.25, 0.25, 0.5], ["Se", "8m", 0.11, 0.89, 0.3008]], "relaxed_in": "r²SCAN+rVV10", "starting_structure": "a calculated one, made by putting other elements into a structure from the Materials Project or the Crystallography Open Database and relaxing it with the learned potential PET-OMat"}, "ground_state": {"method": "r²SCAN+rVV10", "program": "dft", "energy_above_hull_meV_per_atom": 38, "magnetic_order": "none"}, "notes_on_the_results": {"notes": ["Holes, whose edge lies at Z: 0.28 mₑ in the ab plane and 540 along c, with a harmonic mean of 0.43. Their density-of-states mass, with all bands and valleys, is 1.24 mₑ. At the edge's own wavevector, the next band lies 0.94 eV lower. Among the states within 0.1 eV of the edge, that vertical distance falls to about 0.87 eV.", "With spin–orbit coupling the valence top is at Γ, so the holes' masses may differ from these.", "The gap of these bands, 0.36 eV, is well under HSE06's with spin–orbit coupling, 0.74, so a light band's mass is probably too light.", "The remaining notes are on the crystal's structure and ground state.", "In r²SCAN+rVV10, a gap as narrow as this crystal's is often half the real one, or less."], "on_the_method": {"known_error": "These bands' gap is far from HSE06's, which our tests don't cover, and a light band's mass can then be off by a factor of two or more."}}, "run_times": {"this_property": ["r²SCAN+rVV10 single point with band energies, 2 runs (12 atoms, 72 k-points): 11 s (bands at 2 k-points) and 16 s (bands at 30 k-points) on 4 vCPUs (Intel Xeon).", "r²SCAN+rVV10 single point with band energies, 5 runs (12 atoms, 72 k-points): from 27 s (bands at 215 k-points) to 78 s (bands at 320 k-points) on 16 vCPUs (Intel Xeon), summing to 3.2 min.", "BoltzTraP2, band interpolation and Boltzmann transport (12 atoms, 4 bands, 709 irreducible k-points): 20 s on 4 vCPUs (AMD EPYC).", "Together these used 54 vCPU-minutes."]}}